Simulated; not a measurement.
{"formula": "ZrV(PO4)2", "space_group": "C2/m", "property": "band gap and magnetic moments under pressure", "method": {"name": "r²SCAN+U (U = 1 eV on V), from cells of slightly less and more volume with the shape and atoms relaxed, at 0 K", "program": "dft", "known_error": "In our tests of r²SCAN on nine mostly stiff crystals without moments, the gap's dE/d ln V was on average 1.0 eV from the measured one and its dE/dP 7 meV per GPa, though a soft crystal's error per GPa can be many times that, and those tests say nothing of a magnet's slopes."}, "notes": ["The remaining notes are on the crystal's structure and ground state.", "In our tests on oxides, the gap in r²SCAN with a U missed measured ones by 0.5 eV on average, and was about as often too wide as too narrow.", "r²SCAN+U can choose the wrong magnetic order, or give one to a crystal that really has none."], "caution": "Some of these results are doubtful; see the notes after them.", "structure": {"cell": {"a": 8.161, "b": 5.363, "c": 6.537, "beta": 90.92}, "sites": [["Zr", "2a", 0, 0, 0], ["V", "2c", 0, 0, 0.5], ["P", "4i", 0.3502, 0, 0.7421], ["O", "4i", 0.2441, 0, 0.9347], ["O", "4i", 0.2528, 0, 0.5479], ["O", "8j", 0.0369, 0.2635, 0.2411]], "relaxed_in": "r²SCAN+U (U = 1 eV on V)", "starting_structure": "a calculated one from the Alexandria database"}, "values": {"gap_slope_with_pressure_meV_per_GPa": null, "gap_slope_with_log_volume_eV": null, "least_direct_gap_slope_with_log_volume_eV": null, "log_moment_slope_with_log_volume": 0.12, "hydrostatic_bulk_modulus_GPa": 83.1}, "ground_state": {"method": "r²SCAN+U", "program": "dft", "energy_above_hull_meV_per_atom": 44, "band_gap_eV": 1.42, "magnetic_order": "antiferromagnetic"}, "notes_on_the_results": {"notes": ["With 2% less and more volume (steps of 0.02 in ln V), and the shape and atoms relaxed, in the same magnetic order, the pressure changes by +1.73 and −1.59 GPa, which is a bulk modulus of 83.1 GPa. Each 1% of volume changes a by 0.42%, b by 0.02% and c by 0.57%, and the angles too.", "The r²SCAN+U gap changes by −46 meV when squeezed and by +55 meV when stretched. Those make no single slope. The squeezed side alone gives a dE/d ln V of 2.32 eV and the stretched side 2.76, and neither counts as a result.", "The least direct gap changes by −40 meV when squeezed and by +48 meV when stretched. Those make no single slope. The squeezed side alone gives a dE/d ln V of 1.98 eV and the stretched side 2.42, and neither counts as a result.", "The integral of the spin density's size, which is 0.25 μB per atom, changes by −0.25% when squeezed and by +0.22% when stretched, so d ln m/d ln V is 0.12."]}, "run_times": {"this_property": ["r²SCAN+U relaxation in a fixed cell, 9 runs (24 atoms, 140 k-points, spin-polarised): from 57 s (2 steps) to 2.5 min (6 steps) on 16 vCPUs (AMD EPYC), summing to 16 min.", "r²SCAN+U single point with band energies, 3 runs (24 atoms, 140 k-points, bands at 86 k-points, spin-polarised): 46 to 51 s each on 16 vCPUs (AMD EPYC), summing to 2.4 min.", "Together these used 4.8 vCPU-hours."]}}